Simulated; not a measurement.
{"formula": "Ga5O7(OH)", "space_group": "P6_3mc", "property": "Bader charges", "method": {"name": "r²SCAN, with Bader's analysis of the density", "program": "our DFT code", "known_error": "In our tests on over 100 crystals, our DFT code's and VASP's mean charges of an element differed by 0.01 e in the median, and by about 0.3 e at most, in perchlorates, where our DFT code's match a calculation with all the electrons."}, "notes": ["Sites are numbered by element in the order of the structure's list, and are given only where an element's atoms differ by 0.05 e or more.", "A Bader charge is not an oxidation state: in a salt it's usually smaller, and in an alloy it also counts how the atoms share the space.", "Our own script averages the atoms' charges, and gives any maximum of the density on a bond between two like atoms of a non-metal or metalloid to those atoms.", "The remaining notes are on the crystal's structure and ground state.", "The gap in r²SCAN is typically 20 to 30% too narrow, by our tests."], "values": {"mean_charges_e": {"Ga": 2.0, "O": -1.33, "H": 0.65}, "charges_of_unlike_sites_e": {"Ga1": 1.95, "Ga2": 2.02, "Ga3": 2.01}, "mean_basin_volumes_Å3": {"Ga": 7.3, "O": 11.9, "H": 1.6}}, "structure": {"cell": {"a": 5.824, "c": 9.063}, "sites": [["Ga", "2b", "1/3", "2/3", 0], ["Ga", "2b", "1/3", "2/3", 0.3829], ["Ga", "6c", 0.1661, 0.8339, 0.6795], ["O", "2a", 0, 0, 0.0579], ["O", "2b", "1/3", "2/3", 0.7912], ["O", "6c", 0.165, 0.835, 0.2826], ["O", "6c", 0.4849, 0.5151, 0.5433], ["H", "2a", 0, 0, 0.4502]], "relaxed_in": "r²SCAN", "starting_structure": "a calculated one from the Materials Cloud three-dimensional crystals database, as copied in the data set Massive Atomic Diversity"}, "ground_state": {"method": "r²SCAN", "program": "our DFT code", "energy_above_hull_meV_per_atom": 10, "magnetic_order": "none"}, "run_times": {"this_property": ["Our DFT code, r²SCAN single point with Bader charges (28 atoms, 196 k-points): 48 s on 4 vCPUs (AMD EPYC)."]}}